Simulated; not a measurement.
{"reaction": "TeH(SMe) → Te + MeSH", "what": "Reductive elimination of H–SMe from hydrido(methanethiolato)tellurium, in the gas", "ligands": {"SMe": "methanethiolato"}, "about": "Each species is calculated as one uncharged molecule in vacuum, in its lowest form found, whatever its form in a real solid, liquid or vapour. Molecules are chosen to fill series, and some have never been made.", "series": ["Reductive elimination of H–SMe from MH(SMe), in the gas", "Reductive elimination of H–X from TeHX, in the gas"], "method": {"program": "The DFT code, in Gaussian basis sets, with all electrons and scalar relativity (X2C).", "structures": "Shapes, conformers and spins were searched with the learned potential OrbMol-v2. The lowest few of each spin were then relaxed in PBE0-D3(BJ), which also gave the harmonic vibrations. That used x2c-TZVPPall on C and H, and the energies' basis on other atoms.", "energies": "Single points on those structures, each with a search for lower electronic states, in x2c-TZVPPall (quadruple zeta from K on) with added diffuse functions, and with no counterpoise correction. Open shells are unrestricted, and so is a singlet where that lowers it. Each species has the spin that is lowest in ωB97M-V, which is the main method. ωB97M(2) is a double hybrid.", "CCSD(T)": "On restricted Hartree–Fock orbitals, in x2c-TZVPPall, plus MP2's change on going to x2c-QZVPPall with added diffuse functions. Hf to Hg instead have cc-pwCVTZ-PP and cc-pwCVQZ-PP, with core potentials. The valence is correlated, with any shells just under it, and the rest is frozen. It isn't extrapolated to a complete basis.", "thermal_terms": "An ideal gas at 1 bar, of rigid rotors with PBE0-D3(BJ)'s unscaled harmonic vibrations. The entropy of modes under about 100 cm⁻¹ is damped by Grimme's formula. Only one conformer counts, so entropies and free energies of floppy molecules are rough. All the methods share these terms, and the spin–orbit shift.", "charges_and_bond_orders": "Intrinsic charges and spin populations come from the DFT code's own form of intrinsic atomic orbitals, and bond orders are Wiberg–Mayer indices in similar orbitals.", "spin_orbit_coupling": "Only degenerate radicals' first-order lowering is counted, from their PBE0 orbitals, or for a free atom from the DFT code's built-in PBE atom."}, "check_against_measurements": "This reaction counts as unchecked, as the check had too few cases like it. On 16 measured enthalpies of reductive elimination (of H2, CH4, SiH4 or a halogen, mostly from groups 13 and 14), ωB97M-V is off by a mean of 11 kJ/mol (3.7%), and passes the marks that were set beforehand.", "check_of_the_search": "Of 139 random reactions that were searched again, with 2.5 times the effort and other random starts, 0 of 263 species and 2 of 32 saddles came out over 4 kJ/mol lower. The largest fall in a barrier was 41 kJ/mol (13%). The reaction enthalpies moved by a mean of 0.1 kJ/mol (0.04%). That leaves out 1 whose repeat hadn't ended.", "doubts": ["Te has a degenerate ground state, whose spin–orbit lowering (about 27 kJ/mol to first order) is treated only roughly, and may be missed in part or wholly. Every method shares that error."], "products_less_reactants": {"enthalpy_at_298_K_kJ_per_mol": {"ωB97M-V": 111.2, "PBE0-D3(BJ)": 128.9, "r²SCAN-D4": 124.6, "ωB97M(2)": 119.5, "CCSD(T)": 114.7}, "agreement": "The 5 values agree on its sign. They span 18 kJ/mol, or 16% of ωB97M-V's.", "its_parts_kJ_per_mol": {"ωB97M-V electronic energy": 134.4, "spin–orbit shift": -26.6, "PBE0-D3(BJ) zero-point energy": 1.4, "heating to 298 K": 2.0}, "PBE0-D3(BJ)_entropy_at_298_K_J_per_mol_K": 112, "ωB97M-V_Gibbs_energy_at_1_bar_kJ_per_mol": {"298 K": 78, "500 K": 55, "700 K": 33}, "D3(BJ)_dispersion's_part_of_PBE0's_value_kJ_per_mol": 7.9}, "barrier": {"path": "One step, in the reactant's spin, in which a hydrogen moves from the centre to the ligand, which leaves. No other mechanism was searched, and one may be faster. No saddle in the product's spin was searched, nor the crossing to it, so the real rate may be higher or lower by powers of ten.", "search": "It's the lowest found in 24 tries with the learned potential OrbMol-v2, refined in PBE0-D3(BJ). It was followed downhill to both sides in PBE0-D3(BJ) too.", "check_against_measurements": "This reaction counts as unchecked, as the check had too few cases like it. A check on 9 measured activation energies (of β-hydride elimination from alkyls of B, Al and Ga, and of the decay of SiH4, Si2H6 and GeH4) missed its marks, as only 5 gave a saddle in PBE0. With ωB97M-V added for such saddles, 9 of the same cases give one, and ωB97M-V is off by a mean of 10 kJ/mol (6.3%), and most on Si2H6, whose saddle lies under its products. Its changes between like molecules are 83% off, and too few are clear for a verdict.", "notes": ["The saddle is a singlet, and leads to products of that spin or to their complex. Reaching the triplet product needs a change of spin, and a saddle in that spin may lie lower."], "from_the_separate_reactants_to_the_saddle_without_tunnelling": {"enthalpy_at_298_K_kJ_per_mol": {"ωB97M-V": 129.8, "PBE0-D3(BJ)": 117.3, "r²SCAN-D4": 111.8, "ωB97M(2)": 126.6, "CCSD(T)": 121.9}, "agreement": "The 5 values agree on its sign. They span 18 kJ/mol, or 14% of ωB97M-V's.", "its_parts_kJ_per_mol": {"ωB97M-V electronic energy": 138.7, "spin–orbit shift": -2.6, "PBE0-D3(BJ) zero-point energy": -5.2, "heating to 298 K": -1.0}, "PBE0-D3(BJ)_entropy_at_298_K_J_per_mol_K": -5, "ωB97M-V_Gibbs_energy_at_1_bar_kJ_per_mol": {"298 K": 131, "500 K": 133, "700 K": 135}, "D3(BJ)_dispersion's_part_of_PBE0's_value_kJ_per_mol": -0.4}, "saddle_in_PBE0-D3(BJ)": {"imaginary_wavenumber_cm⁻¹": 902, "breaking": [{"bond": "Te–H", "length_Å": 1.834, "order": 0.55}, {"bond": "Te–S", "length_Å": 2.498, "order": 0.99}], "forming": [{"bond": "S–H", "length_Å": 1.624, "order": 0.43}], "moving_hydrogen's_intrinsic_charge_e": 0.11, "centre's_intrinsic_charge_e": -0.18, "atoms_Å": "Te 0.000 0.000 0.000; H -1.618 -0.574 -0.645; C -0.722 -1.580 -2.872; S -1.288 -0.034 -2.140; H -0.809 -2.387 -2.146; H 0.315 -1.479 -3.186; H -1.361 -1.782 -3.733"}}, "rates": {"method": "Transition-state theory for this one path, with no tunnelling or recrossing. It's capped where the step or its reverse would outrun the collisions of hard spheres 5 Å across. No saddle in the product's spin was searched, nor the crossing to it, so the real rate may be higher or lower by powers of ten. It's the forward rate alone, in the high-pressure limit, so a small molecule at a reactor's pressure can be far slower, and a surface far faster. The rates aren't checked against measurements, and an error of 10 kJ/mol changes one 8-fold at 300 °C. The methods share their entropies, whose error can be tenfold too, and isn't in the spread.", "200 °C": {"log10_of_the_rate_per_s": {"ωB97M-V": -1.6, "PBE0-D3(BJ)": -0.3, "r²SCAN-D4": 0.3, "ωB97M(2)": -1.3, "CCSD(T)": -0.8}, "spread_across_methods_in_powers_of_ten": 2.0, "in_ωB97M-V": {"set_by": "the saddle", "ΔH_kJ_per_mol": 129, "log10_of_the_prefactor_of_exp(−ΔH/RT)_per_s": 12.6}}, "300 °C": {"log10_of_the_rate_per_s": {"ωB97M-V": 0.9, "PBE0-D3(BJ)": 2.1, "r²SCAN-D4": 2.6, "ωB97M(2)": 1.2, "CCSD(T)": 1.6}, "spread_across_methods_in_powers_of_ten": 1.6, "in_ωB97M-V": {"set_by": "the saddle", "ΔH_kJ_per_mol": 128, "log10_of_the_prefactor_of_exp(−ΔH/RT)_per_s": 12.6}}, "400 °C": {"log10_of_the_rate_per_s": {"ωB97M-V": 2.7, "PBE0-D3(BJ)": 3.7, "r²SCAN-D4": 4.1, "ωB97M(2)": 3.0, "CCSD(T)": 3.3}, "spread_across_methods_in_powers_of_ten": 1.4, "in_ωB97M-V": {"set_by": "the saddle", "ΔH_kJ_per_mol": 127, "log10_of_the_prefactor_of_exp(−ΔH/RT)_per_s": 12.6}}}, "species": [{"species": "TeH(SMe)", "name": "hydrido(methanethiolato)tellurium", "formula": "CH4STe", "spin": "singlet", "starts_relaxed": {"by the learned potential": 32, "by DFT, until clearly higher": 3}, "in_PBE0-D3(BJ)": {"bonds_to_the_centre": [{"ligand": "H", "count": 1, "distances_Å": {"Te–H": 1.667}, "bond_order": 0.96, "relaxed_force_constant_N_per_m": 258, "ligand's_intrinsic_charge_e": -0.03}, {"ligand": "SMe", "count": 1, "distances_Å": {"Te–S": 2.366}, "bond_order": 1.01, "relaxed_force_constant_N_per_m": 209, "ligand's_intrinsic_charge_e": -0.13}], "angles_degrees": {"H–Te–S": [96]}, "centre's_charge_e": {"intrinsic": 0.15, "Bader": 0.47}, "dipole_moment_D": 1.47, "highest_filled_level_eV": -6.56, "orbital_gap_eV": 5.02, "zero_point_energy_kJ_per_mol": 119.6, "entropy_at_298_K_J_per_mol_K": 324, "strongest_harmonic_infrared_bands_[cm⁻¹,km/mol]": [[651, 11], [970, 13], [1452, 11], [2099, 56], [3056, 16]], "atoms_Å": "Te 0.000 0.000 0.000; H -1.185 -0.802 0.854; C -0.492 -1.773 -2.735; S -1.042 -0.163 -2.118; H -0.889 -2.582 -2.125; H 0.594 -1.828 -2.772; H -0.892 -1.856 -3.747"}}, {"species": "Te", "name": "tellurium atom", "formula": "Te", "spin": "triplet", "⟨S²⟩_in_ωB97M-V": 2.003, "spins_tried": ["singlet", "triplet"], "electronic_energies_of_other_low_spins_over_this_one_kJ_per_mol": {"broken-symmetry singlet (a mixture of spins, with ⟨S²⟩ = 1.01 in ωB97M-V)": {"ωB97M-V": 29.7, "PBE0-D3(BJ)": 32.4, "r²SCAN-D4": 31.2, "ωB97M(2)": 35.5}}, "in_PBE0-D3(BJ)": {"centre's_intrinsic_spin_population": 2.0, "dipole_moment_D": 0.0, "highest_filled_level_eV": -6.29, "orbital_gap_eV": 2.26, "zero_point_energy_kJ_per_mol": 0.0, "entropy_at_298_K_J_per_mol_K": 183, "atoms_Å": "Te 0.000 0.000 0.000"}}, {"species": "MeSH", "name": "methanethiol", "formula": "CH4S", "smiles": "CS", "spin": "singlet"}], "run_times": ["search over shapes, conformers and spins, with the learned potential OrbMol-v2, 2 runs (6 to 7 atoms): 16 to 32 s each on 4 vCPUs (AMD EPYC).", "PBE0-D3(BJ) relaxations and vibrations, in the DFT code, 3 runs (1 to 7 atoms): 24 to 161 s each on 4 vCPUs (AMD EPYC).", "single points in four functionals, with PBE0's charges and bond orders, in the DFT code, 5 runs (1 to 7 atoms): 12 to 116 s each on 4 vCPUs (AMD EPYC).", "PBE0 single points without and with spin–orbit coupling, in the DFT code, 4 runs (1 to 7 atoms): 6 to 12 s each on 4 vCPUs (AMD EPYC).", "CCSD(T) in a triple-zeta basis, and MP2 in a quadruple-zeta one, in the DFT code, 2 runs (7 atoms): 19 to 27 s each on 8 vCPUs (AMD EPYC).", "CCSD(T) in a triple-zeta basis, and MP2 in a quadruple-zeta one, in the DFT code, 2 runs (1 to 6 atoms): 10 to 13 s each on 4 vCPUs (AMD EPYC).", "search for the saddle point, with the learned potential OrbMol-v2 (7 atoms): 83 s on 4 vCPUs (AMD EPYC).", "PBE0-D3(BJ) saddle search and vibrations, in the DFT code (7 atoms): 199 s on 4 vCPUs (AMD EPYC)."]}